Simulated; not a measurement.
{"formula": "Ag2AsS2", "space_group": "Pc", "property": "Bader charges", "method": {"name": "r²SCAN, with Bader's analysis of the density", "program": "our DFT code", "known_error": "In our tests on over 100 crystals, our DFT code's and VASP's mean charges of an element differed by 0.01 e in the median, and by about 0.3 e at most, in perchlorates, where our DFT code's match a calculation with all the electrons."}, "notes": ["Sites are numbered by element in the order of the structure's list, and are given only where an element's atoms differ by 0.05 e or more.", "A Bader charge is not an oxidation state: in a salt it's usually smaller, and in an alloy it also counts how the atoms share the space.", "Our own script averages the atoms' charges, and gives any maximum of the density on a bond between two like atoms of a non-metal or metalloid to those atoms.", "The remaining notes are on the crystal's structure and ground state.", "r²SCAN puts Cu's and Ag's filled d levels too high, so such a compound's gap is typically 0.6 to 1.1 eV too narrow, and can close."], "caution": "The crystal's structure or ground state is in some doubt; see the notes after the results.", "structure": {"cell": {"a": 9.696, "b": 13.013, "c": 6.9, "beta": 99.29}, "sites": [["Ag", "2a", 0, 0.0013, 0], ["Ag", "2a", 0.1115, 0.1751, 0.7538], ["Ag", "2a", 0.1196, 0.2949, 0.1501], ["Ag", "2a", 0.1992, 0.4038, 0.5623], ["Ag", "2a", 0.3992, 0.0985, 0.2596], ["Ag", "2a", 0.5134, 0.3932, 0.4696], ["Ag", "2a", 0.7296, 0.1047, 0.7399], ["Ag", "2a", 0.8515, 0.4074, 0.97], ["As", "2a", 0.4643, 0.333, 0.0205], ["As", "2a", 0.4721, 0.1879, 0.7784], ["As", "2a", 0.7769, 0.1836, 0.1931], ["As", "2a", 0.7869, 0.3247, 0.4446], ["S", "2a", 0.0055, 0.1317, 0.2518], ["S", "2a", 0.248, 0.4005, 0.941], ["S", "2a", 0.3199, 0.0794, 0.8894], ["S", "2a", 0.3509, 0.2451, 0.4926], ["S", "2a", 0.5867, 0.4355, 0.8529], ["S", "2a", 0.6731, 0.0683, 0.3592], ["S", "2a", 0.8875, 0.2568, 0.7314], ["S", "2a", 0.9542, 0.4202, 0.3392]], "relaxed_in": "r²SCAN", "starting_structure": "a measured one from the Crystallography Open Database"}, "values": {"mean_charges_e": {"Ag": 0.41, "As": 0.54, "S": -0.68}, "charges_of_unlike_sites_e": {"Ag1": 0.38, "Ag2": 0.37, "Ag3": 0.41, "Ag4": 0.44, "Ag5": 0.44, "Ag6": 0.39, "Ag7": 0.38, "Ag8": 0.43, "S1": -0.63, "S2": -0.68, "S3": -0.68, "S4": -0.69, "S5": -0.7, "S6": -0.7, "S7": -0.65, "S8": -0.68}, "mean_basin_volumes_Å3": {"Ag": 20.4, "As": 20.2, "S": 23.2}}, "ground_state": {"method": "r²SCAN", "program": "our DFT code", "energy_above_hull_meV_per_atom": 0, "magnetic_order": "none"}, "notes_on_the_results": {"notes": ["The remaining notes are on the crystal's structure and ground state.", "The crystal's relaxation moved far from the starting structure."]}, "run_times": {"this_property": ["Our DFT code, r²SCAN single point with Bader charges (40 atoms, 48 k-points): 73 s on 16 vCPUs (AMD EPYC)."]}}